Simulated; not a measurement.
{"formula": "Bi12SnO20", "space_group": "I23", "property": "infrared spectrum", "method": {"name": "r²SCAN, from the harmonic vibrations at Γ and the Born charges", "program": "dft", "known_error": "In our tests of r²SCAN on 200 measured infrared and Raman lines of 41 crystals, half of the frequencies were within 1.6% and nine in ten within 7%, soft ones worst, but no intensity was compared with a measurement."}, "notes": ["By symmetry, the optical modes are 8A + 8E, seen in Raman spectra alone; and 24T, seen in both Raman and infrared spectra.", "The lines are at their harmonic, transverse frequencies. Stability away from Γ wasn't calculated. Only some are described one by one, mostly the strongest. Intensities are areas, averaged over directions and for a mole of the formula as it's written. A relative one has the largest as 100, and is null where symmetry forbids the line. Only the main shares of the kinetic energy are given. A line with no motion named may still stretch bonds.", "The values leave out spin–orbit coupling.", "The remaining notes are on the crystal's structure and ground state.", "With spin–orbit coupling a gap in r²SCAN is usually too narrow, so it needn't be nearer the real one than the gap without."], "caution": "The crystal's structure or ground state is in some doubt; see the notes after the results.", "values": {"infrared_active_lines": 24, "strongest_line_cm-1": 219, "its_intensity_km_per_mol": 9156, "total_intensity_km_per_mol": 34417, "highest_polar_longitudinal_frequency_cm-1": 634, "lines": [{"frequency_cm-1": 46, "symmetry": "T", "relative_intensity": 4, "raman_active": true, "kinetic_energy": "Bi 93%"}, {"frequency_cm-1": 107, "symmetry": "T", "relative_intensity": 28, "raman_active": true, "kinetic_energy": "Bi 54%, Sn 29%, O 17%"}, {"frequency_cm-1": 180, "symmetry": "T", "relative_intensity": 24, "raman_active": true, "kinetic_energy": "O 85%"}, {"frequency_cm-1": 219, "symmetry": "T", "relative_intensity": 100, "raman_active": true, "kinetic_energy": "O 86%"}, {"frequency_cm-1": 279, "symmetry": "T", "relative_intensity": 18, "raman_active": true, "kinetic_energy": "O 94%"}, {"frequency_cm-1": 311, "symmetry": "T", "relative_intensity": 32, "raman_active": true, "kinetic_energy": "O 88%"}, {"frequency_cm-1": 451, "symmetry": "T", "relative_intensity": 56, "raman_active": true, "kinetic_energy": "O 97%", "motion": "stretches Bi–O"}, {"frequency_cm-1": 523, "symmetry": "T", "relative_intensity": 47, "raman_active": true, "kinetic_energy": "O 96%", "motion": "stretches Bi–O"}, {"frequency_cm-1": 588, "symmetry": "T", "relative_intensity": 25, "raman_active": true, "kinetic_energy": "O 93%", "motion": "stretches Bi–O"}, {"frequency_cm-1": 642, "symmetry": "A", "relative_intensity": null, "raman_active": true, "kinetic_energy": "O 100%", "motion": "stretches Sn–O"}], "all_absorbing_lines_cm-1": [46, 49, 54, 87, 96, 102, 107, 112, 129, 169, 180, 207, 219, 246, 279, 311, 350, 368, 451, 480, 523, 563, 588, 627], "their_relative_intensities": [4, 3, 0, 0, 5, 1, 28, 13, 2, 2, 24, 2, 100, 2, 18, 32, 5, 0, 56, 0, 47, 2, 25, 2]}, "structure": {"cell": {"a": 10.26}, "sites": [["Bi", "24f", 0.0153, 0.1767, 0.3198], ["Sn", "2a", 0, 0, 0], ["O", "8c", 0.1888, 0.1888, 0.1888], ["O", "8c", 0.3894, 0.3894, 0.3894], ["O", "24f", 0.0119, 0.3661, 0.7455]], "relaxed_in": "r²SCAN", "starting_structure": "a calculated one from the Materials Cloud three-dimensional crystals database, as copied in the data set Massive Atomic Diversity"}, "ground_state": {"method": "r²SCAN", "program": "dft", "energy_above_hull_meV_per_atom": 16, "magnetic_order": "none"}, "notes_on_the_results": {"notes": ["The Born charges, as means over directions and each element's atoms, are 4.28 for Bi, 3.51 for Sn and −2.74 for O. A flat surface's strongest phonon polariton, at which the permittivity is −1, lies at 612 cm⁻¹.", "The remaining notes are on the crystal's structure and ground state.", "The ground state's band edges weren't searched for again with spin–orbit coupling, so its gap with that may be too wide.", "Without spin–orbit coupling, a wide gap in r²SCAN of an oxide of Bi is typically within about 10% of the measured edge of absorption."]}, "run_times": {"this_property": ["r²SCAN DFPT Γ-point phonons, permittivity and Born charges with their ground state (33 atoms, 3×3×3 k-mesh, 4×4×4 k-mesh for the field's response in a reduced basis): 30 min on 16 vCPUs (AMD EPYC)."]}}